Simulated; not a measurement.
{"formula": "Ca2Ni3Ga", "space_group": "P6_3/mmc", "property": "relaxed structure and formation energy", "method": {"name": "r²SCAN", "program": "dft", "known_error": "On alloys and other crystals with few anions or none in our tests, it missed measured formation enthalpies by 0.05 eV per atom and volumes by 1.5% on average. Its competing phases and elements may have used any of our builds. Put on one zero, their energies agreed within 0.13 meV per atom in nine of ten, but about one magnetic run in fifty ended in another state."}, "notes": ["A learned potential took the relaxation's first steps, and DFT finished it. No distortion of lower symmetry was looked for, except any that an order of spins or orbitals brings, so the crystal may be unstable against one.", "The hull is built from a list of measured and predicted phases of these elements, in the same method. Most of those were relaxed by a learned potential and then loosely by DFT, which in a few left the potential's cell as it was.", "In our tests the cohesive energies of 22 transition metals missed by 0.4 eV per atom on average, and a compound carries its elements' errors in proportion.", "The states at the Fermi level are averaged over about 0.1 eV.", "The formation energy is relative to fcc Ca, ferromagnetic fcc Ni and α-Ga.", "Our list of phases has no other structure of this formula, so none was compared."], "values": {"formation_energy_eV_per_atom": -0.257, "energy_above_hull_meV_per_atom": 46, "cohesive_energy_eV_per_atom": 3.75, "band_gap_eV": 0.0, "states_at_fermi_level_per_eV_per_atom": 0.6, "unenhanced_sommerfeld_coefficient_mJ_per_K2_per_mol_of_atoms": 1.42, "density_g_per_cm3": 5.62, "volume_Å3_per_atom": 16.06, "magnetic_order": "none", "dimensions_of_bonding": 3, "is_polar": false, "nearest_neighbours_Å": {"Ni–Ga": 2.53, "Ca–Ni": 2.96}, "neighbours": {"Ca": "9 Ni (3 at 2.96 and 6 at 3.02 Å), 4 Ca (1 at 3.01 and 3 at 3.20 Å) and 3 Ga at 3.07 Å", "Ni": "2 Ga at 2.53 Å, 4 Ni (2 at 2.61 and 2 at 2.63 Å) and 6 Ca (2 at 2.96 and 4 at 3.02 Å) [icosahedron]", "Ga": "6 Ni at 2.53 Å and 6 Ca at 3.07 Å [icosahedron]"}, "lowest_mixture_of_other_formulas": [{"formula": "Ca3Ni4Ga2", "space_group": "C2/m", "share_of_atoms": 0.75, "formation_energy_eV_per_atom": -0.363, "structure_is_from": "OQMD"}, {"formula": "CaNi2", "space_group": "Fd-3m", "share_of_atoms": 0.25, "formation_energy_eV_per_atom": -0.121, "structure_is_from": "the Materials Project"}], "energy_above_that_mixture_meV_per_atom": 46}, "structure": {"cell": {"a": 5.239, "c": 8.11}, "sites": [["Ca", "4f", "1/3", "2/3", 0.0642], ["Ni", "6h", 0.8326, 0.6652, 0.25], ["Ga", "2a", 0, 0, 0]], "relaxed_in": "r²SCAN", "before_relaxation": {"source": "a calculated one from the Alexandria database", "space_group": "P6_3/mmc", "cell": {"a": 5.298, "c": 8.165}, "sites": [["Ca", "4f", "1/3", "2/3", 0.0642], ["Ni", "6h", 0.8313, 0.6626, 0.25], ["Ga", "2a", 0, 0, 0]]}}, "notes_on_the_results": {"notes": ["The relaxed crystal is itself among the listed phases, one from Alexandria.", "No lower state came from starting with parallel or opposed spins."]}, "run_times": {"relaxation_and_ground_state": ["The learned potential PET-OMat, first guess at the structure, which DFT may not use (12 atoms): 8 s on 4 vCPUs (Intel Xeon).", "r²SCAN single point, 8 runs (12 atoms): from 10 s (245 k-points, light settings) to 32 s (245 k-points, spin-polarised, light settings) on 4 vCPUs (Intel Xeon), summing to 2.6 min.", "r²SCAN single point, 4 runs (spin-polarised, light settings): from 14 s (12 atoms, 245 k-points) to 29 s (24 atoms, 120 k-points) on 16 vCPUs (Intel Xeon), summing to 88 s.", "r²SCAN relaxation, 2 runs (12 atoms): 6 s (245 k-points, 5 steps) and 16 s (600 k-points, 4 steps) on 16 vCPUs (Intel Xeon).", "r²SCAN single point with band energies (12 atoms, 320 k-points, bands at 125 k-points): 20 s on 16 vCPUs (Intel Xeon).", "Together these used 46 vCPU-minutes."]}}